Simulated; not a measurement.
{"formula": "Rb3Mn2PdCl9", "space_group": "P-3m1", "property": "band gap", "method": {"name": "HSE06, without phonons or spin–orbit coupling", "program": "dft", "known_error": "In our tests on 44 magnetic insulators of 3d metals, HSE06 missed the measured gap, mostly an edge of absorption, by 0.7 eV on average, and was usually too wide."}, "notes": ["Whether the gap is direct is judged in the zone of the magnetic cell, which is twice as large as the crystal's primitive cell and folds its bands.", "The remaining notes are on the crystal's structure and ground state.", "r²SCAN+U+rVV10 can choose the wrong magnetic order, or give one to a crystal that really has none."], "values": {"band_gap_eV": 2.26, "gap_type": "direct", "least_direct_gap_eV": 2.26, "sizes_of_the_largest_moments_within_atomic_spheres_μB": {"Mn": 4.38, "Pd": 1.22}}, "structure": {"cell": {"a": 7.066, "c": 8.654}, "sites": [["Rb", "1a", 0, 0, 0], ["Rb", "2d", "1/3", "2/3", 0.3363], ["Mn", "2d", "1/3", "2/3", 0.832], ["Pd", "1b", 0, 0, 0.5], ["Cl", "3e", 0.5, 0, 0], ["Cl", "6i", 0.1673, 0.8327, 0.6681]], "relaxed_in": "r²SCAN+U+rVV10 (U = 1.7 eV on Mn)", "starting_structure": "a calculated one from the Alexandria database"}, "ground_state": {"method": "r²SCAN+U+rVV10", "program": "dft", "energy_above_hull_meV_per_atom": 15, "band_gap_eV": 1.2, "magnetic_order": "antiferromagnetic"}, "run_times": {"this_property": ["HSE06 single point with band energies (30 atoms, 9 k-points, bands at 4 k-points, spin-polarised): 2.8 min on 16 vCPUs (Intel Xeon)."]}}